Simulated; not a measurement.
{"formula": "Rb2Cu2TiS4", "space_group": "P4_2/mcm", "property": "orbital make-up of the electronic states", "method": {"name": "r²SCAN, with Löwdin's projections of the states", "program": "our DFT code", "known_error": "In our tests on 61 crystals, our DFT code and VASP agreed within 0.05 eV on a centre and 1 point on a share nine times in ten, but another choice of orbitals often changes a share by 10 to 60% of itself, and typically moves a centre by 0.1 eV, or by 0.3 for an early metal's d and 0.7 for a metal's p."}, "notes": ["Our DFT code projects the states on free atoms' orbitals, made orthogonal by Löwdin's method, and our own script averages over energy, so counts and shares are approximate.", "A shell's centre is the mean energy of the middle 80% of its filled states, over all its element's atoms, and its marks are the means around their 10% and 90% points. Its count includes its share of the bonds, so a formally empty shell has one too.", "Energies are from the valence-band top, and states are counted down to −12 eV, or −17 for Rb 4p, Ti 3d and S 3p. A shell may have gaps between its marks, so its centre is a mean and needn't be a level. Weight in a distant band can pull a mark far out, and the centre too.", "The shares of the highest filled and the lowest empty state are means over any states that are degenerate with them. Those within 0.3 eV can differ, since a flatter band nearby can outweigh that state.", "The rest of the states lies in shells that aren't named, such as most elements' outer s, or in no orbital, as between the atoms. Most metals' empty p shells aren't projected on, so their neighbours' counts and shares take in part of that weight.", "These states are calculated without spin–orbit coupling, which would split Rb 4p.", "The remaining notes are on the crystal's structure and ground state.", "r²SCAN puts Cu's and Ag's filled d levels too high, so such a compound's gap is typically 0.6 to 1.1 eV too narrow, and can close."], "values": {"filled_shells": {"Rb 4p": {"electrons_per_atom": 6.0, "centre_eV": -11.21, "lower_mark_eV": -11.5, "upper_mark_eV": -11.1}, "Cu 3d": {"electrons_per_atom": 9.7, "centre_eV": -1.83, "lower_mark_eV": -3.6, "upper_mark_eV": -0.6}, "Ti 3d": {"electrons_per_atom": 2.8, "centre_eV": -2.67, "lower_mark_eV": null, "upper_mark_eV": -0.8}, "S 3p": {"electrons_per_atom": 4.9, "centre_eV": -2.99, "lower_mark_eV": -4.5, "upper_mark_eV": -0.7}}, "shares_within_0.3_eV_of_the_valence_band_top_percent": {"S 3p": 51, "Cu 3d": 43, "Ti 3d": 3, "the rest": 3}, "shares_within_0.3_eV_of_the_conduction_band_bottom_percent": {"Ti 3d": 64, "S 3p": 16, "Cu 3d": 3, "the rest": 17}, "shares_of_the_highest_filled_state_percent": {"S 3p": 52, "Cu 3d": 46, "the rest": 2}, "shares_of_the_lowest_empty_state_percent": {"Ti 3d": 53, "S 3p": 13, "the rest": 34}}, "structure": {"cell": {"a": 5.591, "c": 13.294}, "sites": [["Rb", "4i", 0.2611, 0.2611, 0], ["Cu", "4e", 0, 0.5, 0.25], ["Ti", "2b", 0, 0, 0.25], ["S", "8o", 0.2387, 0.2387, 0.3454]], "relaxed_in": "r²SCAN", "starting_structure": "a measured one from the Crystallography Open Database"}, "ground_state": {"method": "r²SCAN", "program": "our DFT code", "energy_above_hull_meV_per_atom": 0, "magnetic_order": "none"}, "notes_on_the_results": {"notes": ["Part of Ti 3d lies far down, among the s bands, which pull its lower mark down to −7.3 eV, so that isn't given as a value.", "The highest energy at which Rb 4p holds most of the states is −11.00 eV, and the next band begins 5.55 eV above that."]}, "run_times": {"this_property": ["Our DFT code, r²SCAN single point with density of states (18 atoms, 75 k-points, 500-point k-mesh for the density of states): 24 s on 16 vCPUs (AMD EPYC)."]}}